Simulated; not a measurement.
{"formula": "Sr2AgZn2", "space_group": "C2/m", "property": "electric field gradients and quadrupole couplings", "method": {"name": "r²SCAN", "program": "dft", "known_error": "In our tests on 74 crystals, 83 quadrupole couplings of various elements lay typically 10% from the measured ones, and within 25% four times in five, though small ones can be far off."}, "notes": ["The gradients are for atoms at rest. Vzz is the tensor's principal value of largest size. A coupling is the size of eQVzz/h, for the isotope's tabulated quadrupole moment Q (Stone, IAEA, INDC(NDS)-0833, 2021). A site's number counts its element's sites in the structure's order."], "caution": "Some of these results are doubtful; see the notes after them.", "structure": {"cell": {"a": 11.64, "b": 4.573, "c": 11.858, "beta": 117.19}, "sites": [["Sr", "4i", 0.0951, 0, 0.3909], ["Sr", "4i", 0.3001, 0, 0.8519], ["Ag", "4i", 0.4197, 0, 0.1759], ["Zn", "4i", 0.0442, 0, 0.9195], ["Zn", "4i", 0.3913, 0, 0.3901]], "relaxed_in": "r²SCAN", "starting_structure": "a calculated one from the Alexandria database"}, "values": {"sites": {"Sr1": {"Vzz_1e21_V_per_m2": 2.23, "asymmetry": 0.54, "isotope": "87Sr", "quadrupole_coupling_size_MHz": 16.5, "highest_NQR_line_MHz": 2.68}, "Sr2": {"Vzz_1e21_V_per_m2": -2.27, "asymmetry": 0.97, "isotope": "87Sr", "quadrupole_coupling_size_MHz": 16.8, "highest_NQR_line_MHz": 2.57}, "Ag": {"Vzz_1e21_V_per_m2": 8.2, "asymmetry": 0.04}, "Zn1": {"Vzz_1e21_V_per_m2": 5.53, "asymmetry": 0.25, "Vzz_axis": "at 89° to its shortest bond (to Zn)", "isotope": "67Zn", "quadrupole_coupling_size_MHz": 16.3, "highest_NQR_line_MHz": 4.83}, "Zn2": {"Vzz_1e21_V_per_m2": -3.87, "asymmetry": 0.7, "Vzz_axis": "at 37° to its shortest bond (to Zn)", "isotope": "67Zn", "quadrupole_coupling_size_MHz": 11.4, "highest_NQR_line_MHz": 3.17}}}, "ground_state": {"method": "r²SCAN", "program": "dft", "energy_above_hull_meV_per_atom": 27, "magnetic_order": "none"}, "notes_on_the_results": {"notes": ["At Sr1, Sr2 and Ag, a coarser mesh of k-points may change the gradient by up to a quarter, or by 0.04 × 10²¹ V/m² where it is small.", "Where the asymmetry is near 1, Vzz's sign and axis say little."]}, "run_times": {"this_property": ["r²SCAN single point with electric field gradients, 2 runs (10 atoms): 28 s (800 k-points) and 56 s (1,512 k-points) on 16 vCPUs (AMD EPYC)."]}}